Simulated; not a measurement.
{"formula": "Na2PbCuF6", "space_group": "P2_1/c", "property": "magnetic ground state among collinear orders", "method": {"name": "r²SCAN+U (U = 3 eV on Cu)", "program": "dft", "known_error": "It can choose the wrong order, or give one to a crystal that really has none, and on three antiferromagnets of divalent Cu in our tests, r²SCAN with a U made the strongest coupling 1.3 to 1.9 times the measured one. Its competing phases and elements may have used any of our builds. Put on one zero, their energies agreed within 0.13 meV per atom in nine of ten, but about one magnetic run in fifty ended in another state."}, "notes": ["The moments are spins alone, and a site's is that within a sphere whose radius is about 0.4 of its atom's shortest bond.", "A label such as F2 counts that element's sites, in the structure's order.", "The values with spin–orbit coupling rest on a further run, with no atom moved and the spins started along c. All the others leave it out.", "In our tests on five chlorides and bromides, the gap in r²SCAN with a U was up to 1.5 eV too narrow. We have tested no fluoride, whose gap may be several eV too narrow.", "Where Cu is beyond divalent, the gap and the moments can be false: r²SCAN with a U gave both to LaCuO₃, whose films are paramagnetic metals (Wang et al., arXiv:2504.07369, 2025)."], "caution": "Some of these results are doubtful; see the notes after them.", "values": {"magnetic_order": "antiferromagnetic", "kind_of_order_is_decided_in_this_method": true, "net_moment_μB_per_formula_unit": 0.0, "site_moments_μB": {"Cu": [0.8, -0.8], "F2": [0.04, -0.04], "F3": [0.04, -0.04]}, "with_spin_orbit": {"sizes_of_spin_moments_μB": {"Cu": 0.8}}, "without_it_on_the_same_k_points": {"sizes_of_spin_moments_μB": {"Cu": 0.8}}, "list_of_orders": [{"order": "the ground state's order (spins opposed in all of the Cu–Cu pairs at 5.68 Å, none at 5.76 Å and none at 6.12 Å)", "energy_meV_per_magnetic_atom": -1.2}, {"order": "spins opposed in 1/3 of the Cu–Cu pairs at 5.68 Å, none at 5.76 Å and all at 6.12 Å", "energy_meV_per_magnetic_atom": -1.2}, {"order": "spins opposed in 2/3 of the Cu–Cu pairs at 5.68 Å, none at 5.76 Å and half at 6.12 Å", "energy_meV_per_magnetic_atom": -1.2}, {"order": "spins opposed in 1/3 of the Cu–Cu pairs at 5.68 Å, all at 5.76 Å and half at 6.12 Å", "energy_meV_per_magnetic_atom": -0.5}, {"order": "parallel spins", "energy_meV_per_magnetic_atom": 0}]}, "structure": {"cell": {"a": 5.669, "b": 5.755, "c": 9.795, "beta": 119.08}, "sites": [["Na", "4e", 0.2907, 0.0604, 0.7627], ["Pb", "2a", 0, 0, 0], ["Cu", "2d", 0.5, 0, 0.5], ["F", "4e", 0.1026, 0.0916, 0.2654], ["F", "4e", 0.3236, 0.6804, 0.0879], ["F", "4e", 0.4183, 0.2213, 0.0787]], "relaxed_in": "r²SCAN+U (U = 3 eV on Cu)", "starting_structure": "a calculated one from the Alexandria database"}, "ground_state": {"method": "r²SCAN+U", "program": "dft", "energy_above_hull_meV_per_atom": 65}, "notes_on_the_results": {"notes": ["By their coarse meshes of k-points, the list's energies can be several meV off.", "Spins are opposed in all of the Cu–Cu pairs at 5.68 Å and in none at 5.76 Å. The spins form alternating (1 0 −2) layers, 4.5 Å apart.", "This is the lowest state found from nine collinear starts. The list's distances and energies, per Cu, are from rougher runs with fewer k-points, on the structure relaxed from parallel spins. With the full k-points, and relaxed only where that promised a gain, this state lies 1.2 meV per Cu below parallel spins. Relaxing this order promised next to no gain, so its structure is the one to which the parallel start relaxed. The list leaves out further states, from −0.4 up.", "The electrons with a U may settle in several states, and this is the lowest that a search found in this cell."]}}